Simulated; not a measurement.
{"formula": "Ba2CaPd4Bi3", "space_group": "P-4m2", "property": "plasma frequency and Fermi velocity", "method": {"name": "r²SCAN+rVV10", "program": "The DFT code and BoltzTraP2 26.3.1", "known_error": "In our tests on 28 metals, its plasma frequencies missed the measured ones by 13% in the median and were mostly too high, most of all in the magnets Fe and FeSn, at 1.7 and 2.6 times the measured."}, "notes": ["BoltzTraP2 interpolated the bands from 216 irreducible k-points. The sums over the Fermi surface are at 300 K, without spin–orbit coupling. The plasma frequency is Drude's, unscreened. All electrons are taken to have one mean free path λ, which isn't calculated. Correlations that make electrons heavier are left out."], "structure": {"cell": {"a": 4.81, "c": 11.302}, "sites": [["Ba", "2g", 0, 0.5, 0.2695], ["Ca", "1a", 0, 0, 0], ["Pd", "1c", 0.5, 0.5, 0.5], ["Pd", "1d", 0, 0, 0.5], ["Pd", "2g", 0, 0.5, 0.8639], ["Bi", "1b", 0.5, 0.5, 0], ["Bi", "2g", 0, 0.5, 0.6221]], "relaxed_in": "r²SCAN+rVV10", "starting_structure": "a calculated one from the Alexandria database"}, "values": {"plasma_frequency_eV": 3.06, "rms_fermi_velocity_1e5_m_per_s": 4.36, "resistivity_times_mean_free_path_1e-16_ohm_m2": 24.3, "lowest_plasma_frequency_eV": 2.19, "highest_plasma_frequency_eV": 3.41, "resistivity_times_mean_free_path_along_best_axis_1e-16_ohm_m2": 19.1, "resistivity_times_mean_free_path_along_worst_axis_1e-16_ohm_m2": 54.0}, "ground_state": {"method": "r²SCAN+rVV10", "program": "dft", "energy_above_hull_meV_per_atom": 31, "magnetic_order": "none"}, "notes_on_the_results": {"notes": ["The plasma frequency is 3.41 eV in the ab plane and 2.19 along c, with a root mean square of 3.06. On their own k-mesh, these sums have 0.49 states per eV and atom at the Fermi level.", "The resistivity times λ is 19.1 × 10⁻¹⁶ Ω m² in the ab plane and 54.0 along c, with a harmonic mean of 24.3."]}, "run_times": {"this_property": ["r²SCAN+rVV10 single point with band energies, 5 runs (10 atoms, 192 k-points): from 12 s (bands at 40 k-points) to 41 s (bands at 320 k-points) on 16 vCPUs (AMD EPYC), summing to 2.2 min.", "BoltzTraP2, band interpolation and Boltzmann transport, 3 runs (10 atoms, 6 bands): from 3 s (90 irreducible k-points) to 4 s (216 irreducible k-points) on 4 vCPUs (Intel Xeon), summing to 11 s.", "Together these used 36 vCPU-minutes."]}}